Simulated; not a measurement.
{"fragment": "Cl", "formula": "Cl", "face": "C54-TiSi₂(131)", "about": "Part of a network of reactions for the thermal atomic layer deposition of TiSi2 on itself. The slab was cut from the crystal at rev-vdW-DF2's lattice (a = 4.805, b = 8.267, c = 8.541 Å), and is 7.5 Å thick, with its lowest 50% of atoms held and Si and Ti outermost. In rev-vdW-DF2 its surface energy is 10% above that of the lowest face that was tried, (111), at chemical potentials midway between those of the film's equilibria with its two neighbouring solids. In rev-vdW-DF2's tests of this slab with Cl, CO and an adatom, a finer k-mesh than the energies' moved an energy of adsorption by up to 0.01 eV (0.8%), a wider cell (where the site was the same) by 0.008 eV (0.5%), and more held layers by 0.01 eV (0.7%), where the percentages are of those energies' mean size. By rev-vdW-DF2's static energies this ending would take up more Si even at the film's Si-poor limit, so a lone fragment here binds to a face that would probably be partly covered. The film is taken to be this form of the crystal, though it may grow in another, or be amorphous.", "method": "Plane-wave PAW DFT. rev-vdW-DF2 made the structures and vibrations, from starts that learned potentials proposed, and r²SCAN+rVV10, optB88-vdW and RPBE are single points on those structures. optB88-vdW is close kin to rev-vdW-DF2, so their agreement shows little, and RPBE has no dispersion, so it binds large fragments too weakly. A star marks what is adsorbed. Each fragment is alone in its cell on a clean face, where a film that grows is crowded and rough. Energies are electronic, with no zero-point energy unless they say so. The slab is Ti24Si48, with its lowest 36 atoms held, in a cell of 1.11 nm² by 22.5 Å, with a dipole correction. Its k-mesh is 2×2 shifted for structures and 3×3 shifted for energies, which are extrapolated from a Gaussian smearing of 0.2 eV. Each energy had a search for lower electronic states. rev-vdW-DF2's also tested for a magnet, and the other methods have spin only where it found one. Free molecules and solids were relaxed in rev-vdW-DF2 too, in cells and meshes of their own, and each method has one cutoff for them and the slab. Atoms count as bonded within 1.22 times the sum of their covalent radii plus 0.1 Å, and hollows of different stacking aren't told apart. Wavenumbers are with the slab held still, so by the reduced mass the stretch of a bond to one of its atoms is too low, by up to about half where that atom is much the lighter.", "search": "The learned potential PET-MAD relaxed 32 starts, which were made by docking it at random sites. Another learned potential relaxed 48 more starts. DFT relaxed 2 of the proposed structures.", "known_errors": ["Against 9 binding energies of H, O and small molecules on Ru, Rh and Ir, derived from measurements, the mean absolute error was 0.33 eV (29% of the mean size) in rev-vdW-DF2, 0.49 (43%) in r²SCAN+rVV10, 0.33 (29%) in optB88-vdW and 0.29 (25%) in RPBE. In rev-vdW-DF2, all of them were too strong. RPBE's error is mostly that of NH₃ and two alkanes, which it binds too weakly or not at all. In rev-vdW-DF2, 7 differences between them of over 0.2 eV (0.61 on average) were 25% off, and 100% had the right sign. So rev-vdW-DF2 missed our pass mark (0.2 eV and 25%, with differences under 50% off and 85% right in sign). Trends between faces are barely tested. No measured case had a halogen, a precursor or a large ligand, or was on Mo or a compound.", "A random 75 early fragments were searched again, about three times as hard and from another seed. In rev-vdW-DF2 that found a state over 0.1 eV lower (3% of a mean formation energy) in 6 of them, by at most 0.8 eV. The larger ones among them had had about 50 to 65 starts on PET-MAD, where later ones have 112."], "adsorption_energy_eV": {"reaction": "Cl(g) → Cl*", "unpaired_electrons_in_the_gas": 1, "rev-vdW-DF2": -4.29, "r²SCAN+rVV10": -4.34, "optB88-vdW": -4.31, "RPBE": -3.87, "range": "0.47 eV, 11% of their mean size (0.05 eV without RPBE)", "signs": "agree"}, "formation_energy_eV": {"reaction": "HCl(g) → Cl* + 0.5 H2(g)", "rev-vdW-DF2": -2.01, "r²SCAN+rVV10": -2.08, "optB88-vdW": -2.11, "RPBE": -1.67, "range": "0.44 eV, 22% of their mean size (0.10 eV without RPBE)", "signs": "agree"}, "desorption": {"about": "Whole, by detailed balance with an ideal gas, assuming that every collision sticks with no barrier, on 15 sites a nm². It may react sooner. The adsorbate's atoms vibrate harmonically on a rigid slab, with imaginary modes and those under 50 cm⁻¹ raised to that, which understates the entropy of what is loosely bound.", "°C": [200, 300, 400], "rev-vdW-DF2_zero_point_change_on_adsorbing_eV": 0.03, "free_energy_of_adsorption_at_10_Pa_eV": {"rev-vdW-DF2": [-3.33, -3.13, -2.93], "r²SCAN+rVV10": [-3.38, -3.19, -2.99], "optB88-vdW": [-3.35, -3.15, -2.95], "RPBE": [-2.91, -2.71, -2.51]}, "log10_rate_constant_per_s": {"rev-vdW-DF2": [-31.3, -23.4, -17.9], "r²SCAN+rVV10": [-31.9, -23.9, -18.3], "optB88-vdW": [-31.5, -23.6, -18.1], "RPBE": [-26.8, -19.7, -14.7], "range": [5.1, 4.2, 3.6], "range_without_RPBE": [0.6, 0.5, 0.4]}}, "in_rev-vdW-DF2": {"bonded": "Cl to 1 Ti", "bonds_to_the_slab_Å": {"Cl1–Ti(s)": [2.23]}, "bader_charge_e": -0.59, "work_function_eV": {"clean": 4.38, "with_it": 4.92}, "d_band_centre_of_the_bonded_atoms_when_clean_eV": 0.95, "largest_move_of_a_slab_atom_Å": 0.18, "wavenumbers_cm-1": "54 67 306", "poses_and_their_eV_above_it_on_the_structures_mesh": [["Cl to 1 Ti", 0.0], ["Cl to 2 Ti", 0.18]], "structure_Å": "Cl1 0.00 0.00 2.33; Ti(s) 0.00 -0.08 0.10"}, "run_times": ["a search for a fragment's poses with the learned potential PET-MAD (73 atoms): 85 s on 16 vCPUs (Intel Xeon).", "relaxations with a learned potential, and not DFT (73 atoms): 5 s on one shared H100.", "rev-vdW-DF2 relaxation of a slab, 3 runs (72 to 73 atoms): 31 to 151 s each on 16 vCPUs (AMD EPYC, Intel Xeon).", "rev-vdW-DF2 single point on a slab, with a search for lower electronic states, 3 runs (72 to 73 atoms): 17 to 301 s each on 16 vCPUs (AMD EPYC, Intel Xeon).", "r²SCAN+rVV10 single point on a slab, with a search for lower electronic states, 2 runs (72 to 73 atoms): 97 to 145 s each on 16 vCPUs (AMD EPYC, Intel Xeon).", "optB88-vdW single point on a slab, with a search for lower electronic states, 2 runs (72 to 73 atoms): 38 to 41 s each on 16 vCPUs (AMD EPYC).", "RPBE single point on a slab, with a search for lower electronic states, 2 runs (72 to 73 atoms): 20 to 38 s each on 16 vCPUs (AMD EPYC, Intel Xeon).", "rev-vdW-DF2 force constants of an adsorbate by finite differences in the DFT code (73 atoms): 108 s on 16 vCPUs (Intel Xeon)."]}